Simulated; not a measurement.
{"formula": "Ni4Pt4Ga", "space_group": "I4/mmm", "property": "magnetic ground state among collinear orders", "method": {"name": "r²SCAN", "program": "dft", "known_error": "On metals of V to Ni other than oxides and halides in our tests, it told rightly whether a magnet has a net moment or is an antiferromagnet in 82 of 96, made strong magnets' net moments 14% too large on average, and gave moments to 13 of 22 that have no magnetic order. Its competing phases and elements may have used any of our builds. Put on one zero, their energies agreed within 0.13 meV per atom in nine of ten, but about one magnetic run in fifty ended in another state."}, "notes": ["The moments are spins alone, and a site's is that within a sphere whose radius is about 0.4 of its atom's shortest bond.", "The values with spin–orbit coupling rest on a further run, with no atom moved and the spins started along c. All the others leave it out.", "Moments that are too large can reverse the polarisation's sign, as they do in iron.", "In our tests r²SCAN made most magnetic metals' net moments too large, a few by over half. A weak moment can be several times too large, and even a large one may not be real."], "caution": "Some of these results are doubtful; see the notes after them.", "values": {"magnetic_order": "ferromagnetic", "kind_of_order_is_decided_in_this_method": true, "net_moment_μB_per_formula_unit": 3.66, "magnetisation_T": 0.36, "site_moments_μB": {"Ni": 0.79, "Pt": 0.21}, "spin_polarisation_at_fermi_level_percent": -58, "with_spin_orbit": {"sizes_of_spin_moments_μB": {"Ni": 0.78, "Pt": 0.21}, "net_spin_moment_μB_per_formula_unit": 3.62}, "without_it_on_the_same_k_points": {"sizes_of_spin_moments_μB": {"Ni": 0.81, "Pt": 0.22}, "net_spin_moment_μB_per_formula_unit": 3.77}, "list_of_orders": [{"order": "parallel spins", "energy_meV_per_magnetic_atom": 0}, {"order": "spins opposed in none of the Ni–Ni pairs at 2.56 Å, all at 2.72 Å and none at 5.29 Å", "energy_meV_per_magnetic_atom": 23}, {"order": "spins opposed in none of the Ni–Ni pairs at 2.56 Å, half at 2.72 Å and half at 5.29 Å", "energy_meV_per_magnetic_atom": 36}, {"order": "spins opposed in half of the Ni–Ni pairs at 2.56 Å, none at 2.72 Å and half at 5.29 Å", "energy_meV_per_magnetic_atom": 40}, {"order": "spins opposed in all of the Ni–Ni pairs at 2.56 Å, all at 2.72 Å and all at 5.29 Å (0.5 μB on Ni)", "energy_meV_per_magnetic_atom": 58}]}, "structure": {"cell": {"a": 7.847, "c": 3.824}, "sites": [["Ni", "8h", 0.3368, 0.3368, 0], ["Pt", "8i", 0.3198, 0, 0], ["Ga", "2a", 0, 0, 0]], "relaxed_in": "r²SCAN", "starting_structure": "a calculated one from the Alexandria database"}, "ground_state": {"method": "r²SCAN", "program": "dft", "energy_above_hull_meV_per_atom": 13}, "notes_on_the_results": {"notes": ["By their coarse meshes of k-points, the list's energies can be several meV off.", "The polarisation is averaged over about 0.1 eV, and is negative since it favours the minority spin.", "This is the lowest state found from 12 collinear starts. The list's distances and energies, per Ni, are from rougher runs with fewer k-points, on the structure relaxed from parallel spins. With the two compared states relaxed and with the full k-points, the best other state lies 25 meV per Ni higher. The list leaves out further states, from +43 up."]}}